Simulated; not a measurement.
{"formula": "Ba3Ca2Si2N6", "space_group": "C2/c", "property": "point defect", "of": {"defect": "N on Si's site"}, "method": {"name": "r²SCAN supercell at one k-point, searched from several starting structures in PBEsol, corrected for its size, and set against HSE06's band edges", "program": "VASP 6.6.1, with our DFT code for the band edges and the permittivity, and pydefect 0.10.1 for the correction"}, "notes": ["Charges from +1 to −3 were calculated, in a supercell of 78 atoms whose images lie 10.1 Å apart. There, at one mean-value k-point, away from Γ, VASP relaxed 21 defect structures with PBEsol, and then, with r²SCAN, the best at each charge that the defect held. A relaxation stops, often at its first step in the second functional, once it is predicted to gain under 4 meV more in the first or 8 meV in the second, and that gain is counted. One that runs out of steps may have up to 50 meV left. The size correction (after Kumagai and Oba) uses a static permittivity of 16.4 to 19.9 by axis.", "N₂ is taken as no richer than at 1000 K and 1 bar, and all else is at 0 K.", "The remaining notes are on the crystal's structure and ground state.", "The gap in r²SCAN is typically 20 to 30% too narrow, by our tests."], "caution": "Some of these results are doubtful; see the notes after them.", "structure": {"cell": {"a": 10.06, "b": 6.833, "c": 13.288, "beta": 101.51}, "sites": [["Ba", "4e", 0, 0.0964, 0.25], ["Ba", "8f", 0.0599, 0.2373, 0.9923], ["Ca", "8f", 0.152, 0.4406, 0.7174], ["Si", "8f", 0.221, 0.3511, 0.4205], ["N", "8f", 0.0637, 0.4535, 0.3707], ["N", "8f", 0.1671, 0.1036, 0.6613], ["N", "8f", 0.2126, 0.0908, 0.4461]], "relaxed_in": "r²SCAN", "starting_structure": "a calculated one from the Materials Project"}, "values": {"host_band_gap_eV": 2.63, "stable_charges": [1, -1, -2], "transition_levels": [{"charges": "+1/-1", "above_valence_band_eV": 1.46, "below_conduction_band_eV": 1.18}, {"charges": "-1/-2", "above_valence_band_eV": 2.54, "below_conduction_band_eV": 0.09}], "formation_energy_with_fermi_level_at_valence_band_top_eV": {"+1": 2.8, "-1": 5.71, "-2": 8.25, "-3": 11.22}, "formation_energy_with_fermi_level_in_mid_gap_eV": 4.11, "growth_for_these_energies": {"favours_the_defect": "most", "chemical_potentials_from_elements_at_0_K_eV": {"N": -1.03, "Si": -3.33}, "in_equilibrium_with": ["N₂ gas at 1000 K and 1 bar", "solid Ba₁₂N₇ from our own calculations", "solid Ca₄SiN₄ from the Materials Project"]}, "opposite_growth": {"chemical_potentials_from_elements_at_0_K_eV": {"N": -1.96, "Si": -1.57}, "in_equilibrium_with": ["elemental Ba", "solid BaSiN₂ from the Materials Project", "solid Ca₅Si₂N₆ from the Materials Project"], "adds_to_formation_energy_eV": 2.69}, "unpaired_electrons": {"+1": 0, "-1": 0, "-2": 1}}, "ground_state": {"method": "r²SCAN", "program": "our DFT code", "energy_above_hull_meV_per_atom": 0, "magnetic_order": "none"}, "notes_on_the_results": {"notes": ["Aligned by the mean electrostatic potential, HSE06's valence-band top lies 0.53 eV below r²SCAN's, and its conduction-band bottom 0.14 eV above r²SCAN's, whose gap is 1.97 eV with the supercell's settings. Unless it is said below, a deep level stays put while those edges move, so its depth changes by that edge's shift.", "The level (+1/−1) takes more than one electron at once (negative U), and there the charge 0 lies 0.10 eV higher with its electron self-trapped (and its self-interaction taken out).", "At a charge of +1, it has 3 N at 1.34 to 1.38 Å, where Si had 4 N at 1.74 to 1.82 Å (of which 1 N is now 2.88 Å away), and lies 0.5 Å off the site. At a charge of −1, it has 2 N at 1.32 Å, where Si had 4 N at 1.74 to 1.82 Å (of which 2 N are now 2.80 to 3.27 Å away), and lies 1.1 Å off the site. At a charge of −2, with one unpaired electron and 40% of the atoms' spin on one N, it has 2 N at 1.38 Å, where Si had 4 N at 1.74 to 1.82 Å (of which 2 N are now 2.91 to 3.38 Å away), and lies 1.2 Å off the site.", "At a charge of −3 it or the atoms near it can rearrange, but the best such structure that was found misses being stable by 0.33 eV where it comes nearest: it has 2 N at 1.48 Å, where Si had 4 N at 1.74 to 1.82 Å (of which 2 N are now 3.43 to 3.91 Å away), and lies 1.7 Å off the site.", "The following capture's numbers are only for information, and aren't settled, since one of its two states is never stable. At a charge of 0 the defect can capture a hole from the valence-band top, which frees 1.56 eV. The atoms then move, by 2.1 amu^½ Å in mass-weighted distance, and give 0.60 eV to phonons, so the emission peaks at 0.96 eV. Of that relaxation, 0.21 eV is the correction for the cell's size, mostly for the ions' polarisation beyond it. The motion and its forces are only those within the cell. By the forces that set off that motion, the phonons' mean energy is 84 meV, and so the Huang–Rhys factor is 7.1. That makes the band 0.53 eV wide at half its height in the cold, and 0.55 eV at 300 K. The two states' parabolas cross 0.39 eV up, which is the classical barrier to capture without light. Any error in HSE06's gap passes into these energies. This capture is at the level (+1/0), 1.56 eV above the valence-band top and 1.07 eV below the conduction-band bottom. That isn't among the levels above, since the state at a charge of 0 misses being stable by 0.10 eV where it comes nearest. In that state the electron traps itself. 34% of its orbital is on one N, with 35% in all on three more N nearby. The first N's 3 bonds to N, of 1.34 to 1.38 Å, lengthen by 0.05 Å.", "That near the conduction-band bottom, and at so high a charge, (−1/−2) may not lie in the gap at all, given the error of the correction for the cell's size.", "With the Fermi level at the valence-band top, the formation energy is 4.36 eV at a charge of 0. By these runs that charge is never stable.", "The level (−1/−2) lies inside r²SCAN's own conduction band, and would leave the gap if it moved with that edge to HSE06's. Only the nearest neighbours are listed, so longer bonds may be left out. HSE06 often makes so wide a gap too narrow, by a few tenths of an eV or, in the widest, by over 2 eV, so levels may lie further from one edge or both than is given, and one just inside the true gap may be missed. The edges' error also passes into the formation energies of charged states, and of those with a shallow or localised carrier."], "on_the_method": {"known_error": "This sort of defect wasn't checked systematically, but donors' levels deeper than 0.1 eV were 0.4 eV from measured ones on average, and anion vacancies' 0.6 eV; formation energies were 0.5 eV off for Schottky and Frenkel pairs, nearly all in halides, and a like calculation of neutral oxygen vacancies was 0.8 eV off."}}, "run_times": {"this_property": ["Our DFT code, r²SCAN single point (26 atoms, 24 k-points): 15 s on 4 vCPUs (AMD EPYC).", "Our DFT code, HSE06 single point with band energies (26 atoms, 30 k-points, bands at 2 k-points): 3.7 min on 16 vCPUs (AMD EPYC).", "Our DFT code, r²SCAN single point with band energies (26 atoms, 42 k-points, bands at 4 k-points): 9 s on 16 vCPUs (AMD EPYC).", "Our DFT code, r²SCAN DFPT Γ-point phonons, permittivity and Born charges with their ground state (26 atoms, 36 k-points, further k-points of its own for the field's response): 2.3 min on 16 vCPUs (AMD EPYC).", "pydefect, finite-size charge corrections, 26 runs: 2 to 4 s each on 4 vCPUs, summing to 66 s.", "Its runs, timed or not, include those on the perfect crystal, and any on an element, but not those behind its hull of competing phases."]}}